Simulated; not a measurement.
{"formula": "AgVP2S6", "space_group": "P2/c", "property": "surface energy and band edges", "of": {"face": "(0 1 0)", "termination": "Ag, with 2 S at 0.41 Å beneath it as cut"}, "method": {"name": "r²SCAN+rVV10 on a slab, with HSE06 for the band edges that are marked so", "program": "dft", "known_error": "Magnets with a gap are untested, and on ten faces of other crystals ionisation energies were on average 0.8 eV too low in r²SCAN and 0.4 eV off in HSE06, and up to 1.7 and 1.1 too low."}, "notes": ["The slab was started in the crystal's magnetic order, and no other was tried at the face.", "Layers, chains or molecules can stay where the learned potential left them, with forces under the limit, so the outer atoms' moves are unsure.", "The moments are sizes, for each element's outermost atoms, however deep those lie. Each is within a sphere whose radius is about 0.4 of its atom's shortest bond, so a change in that bond at the face changes the value by that alone.", "The cut breaks 10.4 Ag–S (2.69 Å) and 5.2 Ag–Ag (3.26 Å) bonds per nm², for the two new faces together.", "The slab's atoms weren't shaken in DFT, so any distortion that orders the orbitals at the face may have been missed. In our tests with a U on six faces whose ions have a choice of orbitals, shaking lowered two surface energies, by 12 and 23%.", "The slab is bare and stoichiometric. A learned potential (PET-OMat) chose its cut and starting positions, from which r²SCAN+rVV10 relaxed it, with its middle held. A reconstruction may have been missed.", "The remaining notes are on the crystal's structure and ground state.", "Without a U, the gap in r²SCAN+rVV10 of a compound with moments on an open d shell can be several times too narrow.", "r²SCAN+rVV10 can choose the wrong magnetic order, or give one to a crystal that really has none."], "caution": "The crystal's structure or ground state is in some doubt; see the notes after the results.", "structure": {"cell": {"a": 6.768, "b": 10.647, "c": 5.929, "beta": 106.64}, "sites": [["Ag", "2e", 0, 0.0642, 0.25], ["V", "2e", 0, 0.4183, 0.25], ["P", "4g", 0.1705, 0.2529, 0.8004], ["S", "4g", 0.2284, 0.421, 0.9911], ["S", "4g", 0.2402, 0.2694, 0.4883], ["S", "4g", 0.2826, 0.1023, 0.9852]], "relaxed_in": "r²SCAN+rVV10", "starting_structure": "a measured one from the Crystallography Open Database", "slab": {"atoms": 60, "thickness_A": 31.9, "surface_cell": {"a": 5.93, "b": 6.77, "gamma": 106.6}}}, "values": {"surface_energy_J_per_m2": 0.37, "ionisation_energy_eV": 5.7, "electron_affinity_eV": 5.25, "ionisation_energy_hse06_eV": 6.16, "electron_affinity_hse06_eV": 4.63, "gap_at_face_eV": 0.45, "tensile_surface_stress_averaged_over_directions_N_per_m": 0.1, "outer_atoms_move_out_from_slab_middle_A": {"Ag": -0.63}, "moment_within_spheres_of_topmost_atoms_μB": {"V": 1.69}, "their_moment_within_spheres_in_the_crystal_μB": {"V": 1.63}}, "ground_state": {"method": "r²SCAN+rVV10", "program": "dft", "energy_above_hull_meV_per_atom": 0, "magnetic_order": "antiferromagnetic"}, "notes_on_the_results": {"notes": ["The remaining notes are on the crystal's structure and ground state.", "Against the structure on which the magnetic orders were first compared, the lowest one's relaxation strains the crystal by up to 1.6% and shifts atoms by up to 0.13 Å."]}, "run_times": {"this_property": ["The learned potential PET-OMat, first guess at the structure, which DFT may not use (20 atoms): 9 s on 4 vCPUs (AMD EPYC).", "The learned potential PET-OMat, screening and relaxations of candidate slabs, 4 runs: from 83 s (at most 96 atoms, 1 face) to 8.8 min (at most 96 atoms, 14 faces) on 16 vCPUs (AMD EPYC), summing to 18 min.", "r²SCAN+rVV10 relaxation in a fixed cell, 6 runs (spin-polarised, cell with vacuum): from 79 s (40 atoms, 12 k-points, 5 steps) to 2.1 min (60 atoms, 8 k-points, 5 steps) on 16 vCPUs (AMD EPYC), summing to 10 min.", "r²SCAN+rVV10 single point, 12 runs (spin-polarised): from 27 s (40 atoms, 6 k-points, cell with vacuum) to 2.2 min (60 atoms, 15 k-points, cell with vacuum) on 16 vCPUs (AMD EPYC), summing to 11 min.", "r²SCAN+rVV10 single point with band energies, 5 runs (spin-polarised): from 18 s (20 atoms, 18 k-points, bands at 1 k-point) to 4.1 min (60 atoms, 15 k-points, bands at 22 k-points, cell with vacuum) on 16 vCPUs (AMD EPYC), summing to 11 min.", "HSE06 single point with band energies (20 atoms, 18 k-points, bands at 5 k-points, spin-polarised): 1.8 min on 16 vCPUs (AMD EPYC).", "HSE06 single point, 3 runs (40 atoms, spin-polarised, cell with vacuum): from 26 min to 55 min (both of those: 6 k-points) on 16 vCPUs (AMD EPYC), summing to 2.1 h.", "Together these used 48 vCPU-hours.", "These runs were for 3 cuts of its faces together."]}}